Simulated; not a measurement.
{"formula": "BaZrO3", "space_group": "Pm-3m", "property": "relaxed structure and ground state", "method": {"name": "B3LYP", "program": "dft", "in_general": "The crystal is relaxed with density functional theory in a plane-wave PAW code, using B3LYP, a hybrid functional that was fitted to molecules, with a fifth of exact exchange, with spin. DFT starts from a learned potential's guess (PET-MAD or PET-OMat) where that lies near the starting structure, and from the starting structure too where the guess goes far. A few collinear magnetic orders are tried wherever a moment survives, and the relaxation keeps the starting symmetry unless such an order lowers it. All this is at 0 K, for perfectly ordered crystals, without zero-point energy, spin–orbit coupling, a Hubbard U or long-range dispersion forces. Here r²SCAN relaxes each crystal first and searches its magnetic orders. B3LYP then relaxes it again on a coarser k-mesh, and its energy is corrected to the usual mesh by the change that r²SCAN shows between the two. In HSE06, where we tested it, that leaves an error of about 2 meV per atom in an insulator, and up to 20 in a metal. Where both functionals give a crystal no moments and a gap of over 0.15 eV, and r²SCAN shows that the coarser mesh displaces its structure, that is corrected in the same way."}, "structure": {"cell": {"a": 4.232}, "sites": [["Ba", "1a", 0, 0, 0], ["Zr", "1b", 0.5, 0.5, 0.5], ["O", "3c", 0, 0.5, 0.5]], "relaxed_in": "B3LYP", "starting_structure": "a measured one from the Crystallography Open Database", "before_relaxation": {"space_group": "Pm-3m", "cell": {"a": 4.191}, "sites": [["Ba", "1a", 0, 0, 0], ["Zr", "1b", 0.5, 0.5, 0.5], ["O", "3c", 0, 0.5, 0.5]]}}, "values": {"volume_Å3_per_atom": 15.16, "density_g_per_cm3": 6.06, "formation_energy_eV_per_atom": -3.593, "band_gap_eV": 5.02, "least_direct_gap_eV": 5.3, "magnetic_order": "none"}, "measured": ["Measured at an unlisted temperature: a = 4.191 Å (Levin et al., Journal of Solid State Chemistry 175, 170, 2003; COD 1532743). The relaxed volume is 3.0% larger."], "notes_on_the_results": {"notes": ["Relaxed BaZrO₃: space group Pm-3m, 5 atoms in the primitive cell, 15.16 Å³ per atom, 6.06 g/cm³", "Neighbours: Ba has 12 O at 2.99 Å [BaO₁₂ cuboctahedron]. Zr has 6 O at 2.12 Å [ZrO₆ octahedron]. O has 2 Zr at 2.12 Å (180° apart) and 4 Ba at 2.99 Å. The shortest Ba–Zr distance is 3.67 Å.", "Formation energy: −3.593 eV per atom, from bcc Ba (space group Im-3m), hcp Zr (space group P6_3/mmc) and O₂ molecules.", "Magnetism: no moments.", "r²SCAN had relaxed the crystal to 14.87 Å³ per atom.", "Band gap (B3LYP): 5.02 eV, indirect, from R to Γ. The least direct gap is 5.30 eV, at Γ. On this structure r²SCAN's gap is 3.68 eV, and its least direct gap is 3.93 eV."]}, "run_times": {"this_calculation": ["r²SCAN single point, 4 runs (5 atoms): from 1 s (54 k-points) to 17 s (128 k-points, spin-polarised) on 4 vCPUs (Intel Xeon), summing to 22 s.", "r²SCAN relaxation (5 atoms, 128 k-points, 4 steps): 19 s on 4 vCPUs (Intel Xeon).", "B3LYP relaxation (5 atoms, 54 k-points, 4 steps): 19 s on 16 vCPUs (Intel Xeon).", "r²SCAN single point with band energies, 2 runs (5 atoms, 128 k-points): 1 s (bands at 4 k-points) and 10 s (bands at 49 k-points) on 4 vCPUs (Intel Xeon).", "B3LYP single point with band energies (5 atoms, 5×5×5 k-mesh, bands at 1 k-point): 55 s on 16 vCPUs (Intel Xeon).", "Together these used 23 vCPU-minutes."]}}